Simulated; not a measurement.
{"formula": "CaCo3(CO3)4", "space_group": "P1", "property": "altermagnetism and spin splitting", "method": {"name": "r²SCAN+U (U = 2.3 eV on Co)", "program": "dft", "known_error": "Its classing of a given order agreed with a second analysis for all 137 antiferromagnets in our tests, so it is as sure as the calculated order and structure."}, "notes": ["These values belong to the calculated collinear order, which may well not be the real one, and another order would have others.", "The remaining notes are on the crystal's structure and ground state.", "In our tests on oxides, the gap in r²SCAN with a U missed measured ones by 0.5 eV on average, and was about as often too wide as too narrow.", "r²SCAN+U can choose the wrong magnetic order, or give one to a crystal that really has none.", "With a U, an order of the d orbitals can distort a crystal far more than it really does."], "caution": "The crystal's structure or ground state is in some doubt; see the notes after the results.", "values": {"is_altermagnet": false, "largest_spin_moment_within_a_sphere_μB": 2.63}, "structure": {"cell": {"a": 6.097, "b": 6.099, "c": 6.099, "alpha": 102.13, "beta": 102.98, "gamma": 103.73}, "sites": [["Ca", "1a", 0, 0, 0], ["Co", "1a", 0.4586, 0.0072, 0.5389], ["Co", "1a", 0.5341, 0.4643, 0.9921], ["Co", "1a", 0.993, 0.5451, 0.4528], ["C", "1a", 0.0398, 0.5043, 0.9533], ["C", "1a", 0.4959, 0.5068, 0.4949], ["C", "1a", 0.4958, 0.9615, 0.0381], ["C", "1a", 0.9527, 0.0473, 0.4951], ["O", "1a", 0.0276, 0.6263, 0.8061], ["O", "1a", 0.0863, 0.912, 0.4891], ["O", "1a", 0.1827, 0.3816, 0.9748], ["O", "1a", 0.3616, 0.64, 0.4964], ["O", "1a", 0.3785, 0.9779, 0.1873], ["O", "1a", 0.4901, 0.0962, 0.9011], ["O", "1a", 0.4976, 0.3708, 0.6302], ["O", "1a", 0.6169, 0.8173, 0.0183], ["O", "1a", 0.6291, 0.5092, 0.3589], ["O", "1a", 0.8118, 0.0292, 0.622], ["O", "1a", 0.9027, 0.5081, 0.0864], ["O", "1a", 0.9663, 0.1936, 0.3721]], "relaxed_in": "r²SCAN+U (U = 2.3 eV on Co)", "starting_structure": "a calculated one from the Alexandria database"}, "ground_state": {"method": "r²SCAN+U", "program": "dft", "energy_above_hull_meV_per_atom": 23, "magnetic_order": "antiferromagnetic", "kind_of_order_is_decided_in_this_method": false}, "notes_on_the_results": {"notes": ["In the calculated order, spins are opposed in all of the Co1–Co3 pairs at 3.34 Å and in all of the Co2–Co3 pairs at 3.35 Å. An element's sites are numbered as they come in the structure. The real crystal's pattern can be another.", "It isn't an altermagnet, since a translation takes one spin's atoms to the other's, which makes the two spins' bands the same at every k-point. None of the orders that were searched is one.", "The remaining notes are on the crystal's structure and ground state.", "The crystal's relaxation began in space group R32 with 20 atoms in the primitive cell, and didn't keep that symmetry.", "The magnetic order is undecided, since the lowest states are too close to rank with confidence.", "The gap depends on the order: in r²SCAN+U and on the same k-points, another state, with a net moment of 3.0 μB per formula unit, has a gap that is 0.16 eV narrower."]}}